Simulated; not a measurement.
{"formula": "Y2Cu4GaGe3", "space_group": "P-4m2", "property": "optical response and colour of a metal", "method": {"name": "r²SCAN", "program": "dft", "known_error": "In our tests on 21 metals, its reflectance near 633 nm missed the measured one by 4 percentage points in the median, but by 19 to 28 in copper, TiN and AuAl₂, and in an earlier test by 38 in VN."}, "notes": ["The spectrum is that of independent particles, without local fields or spin–orbit coupling. The free electrons' damping isn't calculated, but taken as 0.1 eV. The transitions between bands are smeared by 0.1 eV, and their lifetimes, which would smooth peaks and dips, are left out.", "A reflectance is a flat surface's at normal incidence, and the colour is that of its mirror reflection in daylight. They and ε are means over polarisations. The film is free-standing and has that mean ε, and the sunlight is AM1.5G. The sphere is far smaller than the wavelength, and a value for a range is a mean over photon energy.", "r²SCAN puts the filled d bands of Cu too high, so any transitions from them begin too low, in a true metal by some tenths of an eV.", "The lowest plasmon is taken as the first energy at which ε₁ rises through zero with an ε₂ under 2, or under 5 if that zero is sharp. The strongest peak of energy loss can lie far higher. Over 8 eV ε₁ often grazes zero, so the plasmon can be many eV wide, and another zero could have counted. Its energy hasn't been tested against measurement."], "values": {"unscreened_plasma_energy_of_free_electrons_eV": 4.99, "least_unscreened_plasma_energy_over_polarisations_eV": 4.29, "polarisation_of_plasmon_and_onset": "across c", "lowest_plasmon_eV": 15.27, "interband_onset_eV": null, "reflectance_percent": {"450 nm": 49, "550 nm": 51, "633 nm": 50, "650 nm": 50}, "permittivity_at_633_nm": {"ε1": 2.0, "ε2": 18}, "interband_ε2": {"0.5 eV": 66, "0.75 eV": 31, "1 eV": 23, "1.25 eV": 15, "1.5 eV": 14, "2 eV": 18, "3 eV": 13, "5 eV": 8.7}, "colour_CIELAB": {"L*": 77, "a*": -1, "b*": 2, "C*": 2}, "sunlight_absorbed_by_an_opaque_piece_percent": 42, "daylight_through_a_10_nm_film_percent": 26, "width_of_hyperbolic_range_eV": 0.0, "absorption_of_a_small_sphere_in_water_um2_per_um3": {"400 to 700 nm": 16, "700 to 1350 nm": 7.5}, "mean_interband_ε2_from_800_to_2500_nm": 26}, "structure": {"cell": {"a": 4.036, "c": 10.216}, "sites": [["Y", "2g", 0, 0.5, 0.2438], ["Cu", "1a", 0, 0, 0], ["Cu", "1b", 0.5, 0.5, 0], ["Cu", "2g", 0, 0.5, 0.6364], ["Ga", "1c", 0.5, 0.5, 0.5], ["Ge", "1d", 0, 0, 0.5], ["Ge", "2g", 0, 0.5, 0.8665]], "relaxed_in": "r²SCAN", "starting_structure": "a calculated one from the Alexandria database"}, "ground_state": {"method": "r²SCAN", "program": "dft", "energy_above_hull_meV_per_atom": 15, "magnetic_order": "none"}, "notes_on_the_results": {"notes": ["The free electrons' plasma energy is 4.99 eV (5.3 across c and 4.3 along c). The plasmon is given for light polarised across c, where the crystal conducts best. That polarisation's ε₁ first rises through zero at 1.56 eV, but with an ε₂ of 16 that is too damped to count as a plasmon. The lowest zero that is sharp, or has little loss, is the plasmon at 15.27 eV.", "Up to 8 eV, the mean ε₂ of the transitions between bands has a local peak of 18 at 2.1 eV. For light polarised across c, the ε₂ of the transitions between bands is already over 1 at 0.3 eV, the lowest energy that is looked at, so no onset is given. A clear window, in which it stays under 1 just above the plasmon, is looked for only where the plasmon lies under 5 eV.", "At 633 nm, depending on the polarisation, it reflects 51% across c and 47% along c, a contrast of 4 points.", "The absorption of a small sphere of it in water has no strong, clear peak between 0.5 and 5 eV, but rises to 61 μm² per μm³ by 5 eV. The sphere's plasmon needs ε₁ near −3.5 and a small ε₂.", "From 2.13 eV to 3.96 eV, ε₁ is negative for one polarisation and positive for another. But to count as hyperbolic it has to be larger in size than ε₂ in both, and no such range is 0.05 eV wide. Within that stretch it comes nearest at 3.77 eV, where ε is −1.1 + 12i across c and 1.0 + 12i along c."]}, "run_times": {"this_property": ["r²SCAN single point with independent-particle optics (10 atoms, 384 k-points, 192-point k-mesh for the optics, 138 bands, k·p interpolation between the k-points): 89 s on 4 vCPUs (AMD EPYC)."]}}